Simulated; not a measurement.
{"formula": "Ba3AgUS6", "space_group": "R-3c", "property": "magnetic ground state among collinear orders", "method": {"name": "r²SCAN+rVV10", "program": "dft", "known_error": "On compounds of Ce, Yb and the actinides in our tests, it told rightly whether a magnet has a net moment or is an antiferromagnet in 29 of 41, and gave moments to 30 of 43 that have no magnetic order."}, "notes": ["The moments are spins alone, and a site's is that within a sphere whose radius is about 0.4 of its atom's shortest bond.", "The values with spin–orbit coupling rest on a further run, with no atom moved and the spins started along c. All the others leave it out.", "A partly filled 5f shell has several states in r²SCAN, and a calculation can end in one that is up to 0.1 eV per atom above the lowest, with another gap and another ranking of the magnetic orders.", "The moments on uranium are the spins alone, without the orbital moment, which opposes the spin and is usually as large or larger. The real moments on uranium, and their order, may be quite different, or they may vanish.", "r²SCAN puts the filled 5f levels of uranium too high and the empty ones too low, so the real gap may be much wider than r²SCAN's.", "With spin–orbit coupling a gap in r²SCAN+rVV10 is usually too narrow, so it needn't be nearer the real one than the gap without."], "caution": "Some of these results are doubtful; see the notes after them.", "values": {"magnetic_order": "antiferromagnetic", "kind_of_order_is_decided_in_this_method": true, "net_moment_μB_per_formula_unit": 0.0, "site_moments_μB": {"U": [1.16, -1.16], "S": [0.04, -0.04]}, "with_spin_orbit": {"sizes_of_spin_moments_μB": {"U": 1.07}}, "without_it_on_the_same_k_points": {"sizes_of_spin_moments_μB": {"U": 1.16}}, "list_of_orders": [{"order": "the ground state's order (spins opposed in none of the U–U pairs at 6.94 Å and 2/3 at 7.42 Å)", "energy_meV_per_magnetic_atom": -1.0}, {"order": "spins opposed in all of the U–U pairs at 6.94 Å and 1/3 at 7.42 Å", "energy_meV_per_magnetic_atom": -0.6}, {"order": "spins opposed in all of the U–U pairs at 6.94 Å and all at 7.42 Å", "energy_meV_per_magnetic_atom": -0.6}, {"order": "spins opposed in half of the U–U pairs at 6.94 Å and half at 7.42 Å", "energy_meV_per_magnetic_atom": -0.6}, {"order": "parallel spins", "energy_meV_per_magnetic_atom": 0}]}, "structure": {"cell": {"a": 12.209, "c": 13.889}, "sites": [["Ag", "6a", 0, 0, 0.25], ["Ba", "18e", 0.374, 0, 0.25], ["U", "6b", 0, 0, 0], ["S", "36f", 0.0263, 0.1848, 0.3895]], "relaxed_in": "r²SCAN+rVV10", "starting_structure": "a calculated one from the Materials Project"}, "ground_state": {"method": "r²SCAN+rVV10", "program": "dft", "energy_above_hull_meV_per_atom": 0}, "notes_on_the_results": {"notes": ["By their coarse meshes of k-points, the list's energies can be several meV off.", "Spins are parallel out to 6.94 Å, and opposed in 2/3 of the U–U pairs at 7.42 Å and in 2/3 at 8.43 Å. The spins form alternating (110) layers, 6.1 Å apart. With its spins parallel, the net moment is 1.00 μB per formula unit, which counts the spin outside the spheres too.", "This is the lowest state found from six collinear starts. The list's distances and energies, per U, are from rougher runs with fewer k-points, on the structure relaxed from parallel spins. With the full k-points, and relaxed only where that promised a gain, this state lies 1.1 meV per U below parallel spins. Relaxing this order promised next to no gain, so its structure is the one to which the parallel start relaxed. The list leaves out the state without moments, which lies at +636.", "The ground state's band edges weren't searched for again with spin–orbit coupling, so its gap with that may be too wide."]}}